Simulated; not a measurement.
{"formula": "NiNF", "space_group": "P-3m1", "property": "one free layer's structure and bands, and the energy to peel it off the crystal", "method": {"name": "r²SCAN+rVV10, with HSE06 for the gap that is marked so", "program": "dft", "known_error": "Layers with moments or a Hubbard U are all but untested against measurement, and in our tests of r²SCAN+rVV10 on others its exfoliation energies lay within the wide scatter of measurements for three crystals and 35% under the one measurement for a fourth, the gaps of 11 monolayers were on average a fifth narrower than tunnelling spectra give on a substrate (which itself narrows them), and the ionisation energies of three dichalcogenides were within 0.15 eV of the usual values on a substrate, so that with the narrow gaps their affinities came out 0.4 to 0.6 eV too large, while wide-gap BN's ionisation energy was 1.5 eV too small. Those tests were all without HSE06."}, "notes": ["Here k is in the reciprocal vectors of the layer's cell.", "The layer's values leave out spin–orbit coupling.", "The free layer keeps the order of spins that it has within the crystal, and no other was tried.", "The shortest contact between the crystal's layers is F–F.", "The layer was relaxed with about 14 Å of vacuum between its images, keeping its symmetry, and wasn't tested for distortions or unstable vibrations. Its cell is converged to about 0.3% by its stress, with any steps made between relaxations in fixed cells.", "The space group and the ground state are the bulk crystal's, as are the sizes of the errors in the later notes, though their warnings about the method hold for the layer too.", "The remaining notes are on the crystal's structure and ground state.", "Without a U, the gap in r²SCAN+rVV10 of a compound with moments on an open d shell can be several times too narrow.", "r²SCAN+rVV10 can choose the wrong magnetic order, or give one to a crystal that really has none."], "caution": "Some of these results are doubtful; see the notes after them.", "structure": {"free_layer": {"layer_group_in_its_standard_setting": "p-3m1", "cell": {"a": 2.972, "b": 2.972, "gamma": 120.0}, "columns": ["element", "x", "y", "height_Å", "moment_within_its_sphere_μB"], "atoms": [["Ni", 0.3333, 0.6667, -1.632, 1.21], ["Ni", 0.6667, 0.3333, 1.632, 1.21], ["N", 0.0, 0.0, -0.625, -0.12], ["N", 0.0, 0.0, 0.625, -0.12], ["F", 0.6667, 0.3333, -2.7, 0.09], ["F", 0.3333, 0.6667, 2.7, 0.09]], "relaxed_in": "r²SCAN+rVV10"}, "bulk_crystal": {"cell": {"a": 2.982, "c": 7.611}, "sites": [["Ni", "2d", "1/3", "2/3", 0.2142], ["N", "2c", 0, 0, 0.082], ["F", "2d", "1/3", "2/3", 0.6471]], "relaxed_in": "r²SCAN+rVV10", "starting_structure": "a calculated one from the Alexandria database"}}, "values": {"exfoliation_energy_meV_per_Å2": 22.3, "exfoliation_energy_meV_per_atom": 29, "layer_band_gap_eV": 0.5, "layer_gap_is_direct": false, "layer_least_direct_gap_within_one_spin_eV": 0.75, "layer_valence_top_at": "a point near k = (0.18, 0.16)", "layer_conduction_bottom_at": "M", "layer_band_gap_hse06_eV": 1.22, "layer_ionisation_energy_eV": 7.95, "layer_electron_affinity_eV": 7.45, "layer_magnetic_order": "ferromagnetic", "layer_net_moment_μB_per_formula_unit": 1.0, "layer_thickness_between_outermost_nuclei_Å": 5.4, "layer_strain_when_freed_percent": -0.3, "layer_spacing_in_the_crystal_Å": 7.61, "shortest_contact_between_layers_Å": 2.82}, "ground_state": {"method": "r²SCAN+rVV10", "program": "dft", "energy_above_hull_meV_per_atom": 152, "magnetic_order": "ferromagnetic", "kind_of_order_is_decided_in_this_method": false}, "notes_on_the_results": {"notes": ["The edges of the layer's gap belong to opposite spins.", "Where the edges lie is less sure than the gap, since other valleys may come close.", "In HSE06, by the DFT code, at the same positions and without spin–orbit coupling, the layer's gap is 1.22 eV. The crystal's gap in HSE06 is 1.23 eV.", "The remaining notes are on the crystal's structure and ground state.", "The magnetic order is undecided, since the lowest states are too close to rank with confidence.", "The gap depends on the order: in r²SCAN+rVV10 and on the same k-points, another state, with opposed spins and no net moment, has a gap that is 0.08 eV wider."]}, "run_times": {"this_property": ["r²SCAN+rVV10 single point, 6 runs (6 atoms, spin-polarised): from 9 s (121 k-points, cell with vacuum) to 17 s (605 k-points) on 4 vCPUs (AMD EPYC), summing to 73 s.", "r²SCAN+rVV10 single point (6 atoms, 605 k-points, spin-polarised): 12 s on 16 vCPUs (AMD EPYC).", "r²SCAN+rVV10 relaxation in a fixed cell, 3 runs (6 atoms, 121 k-points, spin-polarised, cell with vacuum): from 6 s (5 steps) to 7 s (4 steps) on 16 vCPUs (AMD EPYC), summing to 19 s.", "r²SCAN+rVV10 single point with band energies (6 atoms, 121 k-points, bands at 110 k-points, spin-polarised, cell with vacuum): 10 s on 16 vCPUs (AMD EPYC).", "r²SCAN+rVV10 single point with band energies (6 atoms, 121 k-points, bands at 36 k-points, spin-polarised, cell with vacuum): 20 s on 4 vCPUs (AMD EPYC).", "HSE06 single point with band energies, 2 runs (6 atoms, spin-polarised): 14 s (147 k-points, bands at 5 k-points) and 26 s (98 k-points, bands at 3 k-points, cell with vacuum) on 16 vCPUs (AMD EPYC).", "Together these used 28 vCPU-minutes."]}}